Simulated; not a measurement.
{"formula": "Ag2(NO3)Cl", "space_group": "Pnma", "property": "effective masses", "method": {"name": "r²SCAN without spin–orbit coupling or phonons, as the bare bands' conductivity masses, averaged over each edge's carriers at 300 K", "program": "The DFT code and BoltzTraP2 26.3.1", "known_error": "We have no test on bands as narrow as its holes', whose masses depend strongly on the functional, and whose real carriers often hop as small polarons, while in our tests the electrons' masses of 12 semiconductors were 8% off HSE06's."}, "notes": ["A carrier's mass is the harmonic mean over directions.", "The distance to the next band is the least at one k-point, among the states within 0.1 eV of the edge.", "Coordinates of k are in the reciprocal axes of the conventional cell.", "The remaining notes are on the crystal's structure and ground state.", "r²SCAN puts Cu's and Ag's filled d levels too high, so such a compound's gap is typically 0.8 to 1.5 eV too narrow, and can close."], "values": {"electron_mass_mₑ": 1.4, "electron_masses_by_direction_mₑ": {"along b": 0.65, "along a": 2.4, "along c": 8.4}, "electron_density_of_states_mass_mₑ": 3.3, "effective_density_of_conduction_states_at_300_K_per_cm3": 1.5e+20, "conduction_bottom_at": "near k = (0.4, 0, 0)", "distance_to_the_next_conduction_band_eV": 0.0, "hole_mass_mₑ": 3.0, "hole_masses_by_direction_mₑ": {"along b": 1.5, "along a": 5.2, "along c": 7.9}, "hole_density_of_states_mass_mₑ": 6.3, "effective_density_of_valence_states_at_300_K_per_cm3": 4e+20, "valence_top_at": "near k = (0, 0.43, 0)", "distance_to_the_next_valence_band_eV": 0.0}, "structure": {"cell": {"a": 6.508, "b": 5.068, "c": 12.649}, "sites": [["Ag", "4c", 0.1423, 0.25, 0.2495], ["Ag", "4c", 0.2429, 0.25, 0.969], ["N", "4c", 0.1476, 0.25, 0.6478], ["Cl", "4c", 0.3932, 0.25, 0.4113], ["O", "4c", 0.2968, 0.25, 0.7101], ["O", "8d", 0.0709, 0.036, 0.6165]], "relaxed_in": "r²SCAN", "starting_structure": "a measured one from the Crystallography Open Database"}, "ground_state": {"method": "r²SCAN", "program": "dft", "energy_above_hull_meV_per_atom": 1, "magnetic_order": "none"}, "run_times": {"this_property": ["r²SCAN single point with band energies, 6 runs (28 atoms, 24 k-points): from 16 s (bands at 36 k-points) to 46 s (bands at 320 k-points) on 16 vCPUs (AMD EPYC), summing to 3.3 min.", "r²SCAN single point with band energies (28 atoms, 24 k-points, bands at 2 k-points): 16 s on 4 vCPUs (AMD EPYC).", "BoltzTraP2, band interpolation and Boltzmann transport (28 atoms, 8 bands, 556 irreducible k-points): 11 s on 4 vCPUs (Intel Xeon).", "Together these used 54 vCPU-minutes."]}}